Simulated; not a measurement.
{"formula": "La4O4SeS2", "space_group": "Amm2", "property": "phonon spectrum", "method": {"name": "harmonic phonons by finite displacements in r²SCAN", "program": "The DFT code for the forces and phonopy 4.13 for the interpolation, with our own scripts for the force constants and sums", "known_error": "In our tests of r²SCAN on insulators without moments, the highest optical frequency at Γ, without any longitudinal shift, was typically 1.3% from the measured one (91 crystals) and the entropy at 298 K 1.2% (62), with nine in ten within about 6 and 4%, but one soft polar mode was 30% too low."}, "notes": ["The force constants are from frozen waves at 6 distinct wavevectors, on a superlattice that is at least 8 Å across.", "The LO–TO splitting is from Born charges and ε∞ found by perturbation theory with r²SCAN.", "The optical frequencies at Γ are without the shift of the longitudinal modes.", "On a superlattice under 10 Å across the displacements may be off by 5% or more, since it has few of the long waves on which they rest.", "The sums over the modes are given whether or not the crystal survives to each temperature, and leave out anharmonicity and thermal expansion.", "An instability between the calculated wavevectors could be missed, as could a weak one to a uniform strain.", "The Debye temperature is that of a Debye spectrum with the same mean frequency, and can lie far from the usual one, which rests on the sound waves.", "The dispersion's lines are in the reciprocal axes of the conventional cell, and run from Γ up to the wave that doubles the primitive cell. A point with * is interpolated, which is least sure for the lowest branches, and can make a real mode imaginary. At ζ = 0 the longitudinal modes have their shift for that direction. On a superlattice under 10 Å across, a low mode with * can be off by half or more, as one was in our test of HfVGe.", "Wavevectors q are in the reciprocal axes of the conventional cell.", "The remaining notes are on the crystal's structure and ground state.", "The gap in r²SCAN is typically 20 to 30% too narrow, by our tests."], "structure": {"cell": {"a": 8.531, "b": 4.068, "c": 13.026}, "sites": [["La", "2a", 0, 0, 0], ["La", "2b", 0.5, 0, 0.011], ["La", "4c", 0.2392, 0, 0.6866], ["O", "2a", 0, 0, 0.5892], ["O", "2b", 0.5, 0, 0.6118], ["O", "4c", 0.246, 0, 0.0866], ["Se", "2a", 0, 0, 0.3113], ["S", "4c", 0.3735, 0, 0.3504]], "relaxed_in": "r²SCAN", "starting_structure": "a calculated one, made by putting other elements into a structure from the Materials Project or the Crystallography Open Database and relaxing it with the learned potential PET-OMat"}, "values": {"has_imaginary_modes": false, "highest_frequency_cm-1": 532, "optical_frequencies_at_gamma_cm-1": [62, 85, 97, 100, 100, 112, 124, 129, 133, 134, 154, 163, 180, 192, 199, 209, 232, 284, 288, 294, 311, 317, 334, 351, 394, 413, 416, 420, 446, 491], "highest_longitudinal_frequency_at_gamma_cm-1": 515, "frequencies_at_zone_boundary_cm-1": {"q = (0, 0, 1)": [28, 55, 69, 80, 81, 90, 96, 97, 101, 121, 126, 130, 134, 156, 157, 189, 193, 209, 230, 231, 284, 288, 295, 312, 328, 334, 352, 396, 413, 417, 443, 480, 515], "q = (1/2, 0, 0)": [41, 48, 52, 56, 85, 89, 107, 114, 118, 119, 129, 131, 146, 154, 165, 170, 186, 188, 207, 236, 288, 292, 299, 313, 349, 366, 367, 388, 413, 436, 443, 474, 477], "q = (0, 1/2, 1/2)": [54, 92, 97, 100, 104, 117, 120, 120, 126, 128, 130, 139, 166, 179, 187, 195, 205, 210, 229, 241, 250, 274, 278, 293, 326, 331, 340, 371, 391, 429, 458, 494, 532], "q = (1/2, 0, 1)": [70, 74, 75, 77, 79, 80, 89, 101, 107, 118, 123, 131, 152, 156, 161, 167, 190, 198, 207, 233, 289, 292, 300, 313, 363, 367, 378, 385, 409, 415, 416, 478, 486], "q = (1/2, 1/2, 1/2)": [91, 95, 101, 102, 105, 116, 120, 121, 123, 123, 128, 139, 165, 180, 190, 194, 195, 202, 232, 239, 273, 282, 292, 294, 301, 320, 322, 340, 391, 469, 474, 485, 524]}, "dispersion_cm-1": {"(ζ, 0, 0)": {"ζ = 0": [0, 0, 0, 71, 85, 97, 100, 103, 112, 124, 130, 134, 136, 154, 163, 181, 192, 199, 209, 234, 284, 294, 304, 317, 334, 351, 394, 399, 416, 420, 429, 450, 491], "ζ = 1/4*": [19, 28, 48, 70, 74, 94, 105, 109, 113, 123, 131, 134, 137, 154, 164, 176, 189, 194, 208, 235, 287, 291, 301, 323, 330, 361, 386, 390, 415, 424, 446, 454, 489], "ζ = 1/2": [41, 48, 52, 56, 85, 89, 107, 114, 118, 119, 129, 131, 146, 154, 165, 170, 186, 188, 207, 236, 288, 292, 299, 313, 349, 366, 367, 388, 413, 436, 443, 474, 477]}, "(0, ζ, 0)": {"ζ = 0": [0, 0, 0, 62, 87, 97, 100, 100, 119, 124, 129, 133, 134, 163, 170, 180, 192, 199, 209, 232, 288, 294, 311, 317, 334, 346, 394, 402, 413, 420, 446, 467, 491], "ζ = 1/2*": [54, 90, 97, 101, 104, 118, 119, 120, 126, 129, 130, 139, 167, 181, 186, 194, 205, 210, 229, 241, 250, 274, 277, 293, 326, 331, 341, 371, 391, 429, 459, 494, 532], "ζ = 1": [28, 55, 69, 80, 81, 90, 96, 97, 101, 121, 126, 130, 134, 156, 157, 189, 193, 209, 230, 231, 284, 288, 295, 312, 328, 334, 352, 396, 413, 417, 443, 480, 515]}, "(0, 0, ζ)": {"ζ = 0": [0, 0, 0, 62, 85, 97, 100, 100, 112, 124, 129, 133, 140, 154, 180, 184, 198, 209, 214, 232, 284, 288, 294, 311, 318, 334, 351, 396, 413, 416, 446, 491, 515], "ζ = 1/2*": [19, 35, 58, 64, 88, 90, 91, 101, 105, 123, 127, 134, 140, 155, 173, 185, 191, 209, 225, 231, 284, 288, 294, 311, 323, 334, 352, 396, 413, 417, 445, 486, 515], "ζ = 1": [28, 55, 69, 80, 81, 90, 96, 97, 101, 121, 126, 130, 134, 156, 157, 189, 193, 209, 230, 231, 284, 288, 295, 312, 328, 334, 352, 396, 413, 417, 443, 480, 515]}}, "density_of_states": {"bin_width_cm-1": 40, "percent_of_modes": [1, 7, 15, 16, 14, 7, 4, 10, 6, 7, 3, 6, 3, 1]}, "mean_frequency_cm-1": 230, "mean_frequency_by_element_cm-1": {"La": 137, "O": 360, "Se": 117, "S": 214}, "debye_temperature_of_the_mean_frequency_K": 442, "widest_gap_cm-1": 9, "branch_groups": [{"branches": 20, "range_cm-1": [0, 241], "kinetic_energy_percent": {"La": 58, "S": 25, "Se": 15}}, {"branches": 13, "range_cm-1": [250, 532], "kinetic_energy_percent": {"O": 88}}], "zero_point_energy_meV_per_atom": 42.8, "vibrational_free_energy_meV_per_atom": {"50 K": 42, "100 K": 39, "200 K": 24, "298 K": 0, "600 K": -117, "1000 K": -330}, "vibrational_entropy_J_per_K_mol_atoms": {"50 K": 2.7, "100 K": 8.8, "200 K": 20.0, "298 K": 28.3, "600 K": 44.6, "1000 K": 57.1}, "isochoric_heat_capacity_J_per_K_mol_atoms": {"50 K": 5.6, "100 K": 12.5, "200 K": 19.4, "298 K": 22.0, "600 K": 24.1, "1000 K": 24.6}, "isochoric_specific_heat_at_298_K_J_per_g_K": 0.318, "mean_on_site_force_constant_N_per_m": {"La": 187, "O": 130, "Se": 70, "S": 104}, "rms_displacement_along_one_axis_at_298_K_Å": {"La": 0.076, "O": 0.087, "Se": 0.097, "S": 0.107}, "rms_displacement_along_one_axis_at_0_K_Å": {"La": 0.033, "O": 0.058, "Se": 0.045, "S": 0.056}, "rms_displacement_by_axis_at_298_K_Å": {"La": {"a": 0.078, "b": 0.07, "c": 0.08}, "O": {"a": 0.085, "b": 0.079, "c": 0.097}, "Se": {"a": 0.11, "b": 0.092, "c": 0.089}, "S": {"a": 0.129, "b": 0.093, "c": 0.097}}}, "ground_state": {"method": "r²SCAN", "program": "dft", "energy_above_hull_meV_per_atom": 2, "magnetic_order": "none"}, "notes_on_the_results": {"notes": ["The zone's boundary is listed only where a wave doubles the cell. The softest mode there has 72% of its kinetic energy on La and 11% on Se, and moves the atoms mostly along a. La moves furthest."]}, "run_times": {"this_property": ["r²SCAN single point, 23 runs (11 atoms, 80 k-points): 18 to 31 s each on 4 vCPUs (AMD EPYC), summing to 9.2 min.", "r²SCAN single point, 71 runs (22 atoms, 40 k-points): 9 to 31 s each on 16 vCPUs, summing to 20 min.", "r²SCAN DFPT permittivity and Born charges with their ground state (11 atoms, 80 k-points, 300-point k-mesh for the density and further k-points of its own for the field's response): 58 s on 16 vCPUs (AMD EPYC).", "phonopy, phonon spectrum and thermal properties from given force constants (11 atoms): 6 s on 4 vCPUs (Intel Xeon).", "phonopy, phonon density of states from given force constants (11 atoms): 3 s on 4 vCPUs (Intel Xeon).", "phonopy, phonon dispersion from given force constants (11 atoms): 2 s on 4 vCPUs (Intel Xeon).", "Together these used 6.2 vCPU-hours."]}}